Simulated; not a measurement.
{"formula": "Ba8SrIn4N", "space_group": "I4/m", "property": "Bader charges", "method": {"name": "r²SCAN, with Bader's analysis of the density", "program": "our DFT code", "known_error": "In our tests on over 100 crystals, our DFT code's and VASP's mean charges of an element differed by 0.01 e in the median, and by about 0.3 e at most, in perchlorates, where our DFT code's match a calculation with all the electrons."}, "notes": ["Sites are numbered by element in the order of the structure's list, and are given only where an element's atoms differ by 0.05 e or more.", "A Bader charge is not an oxidation state: in a salt it's usually smaller, and in an alloy it also counts how the atoms share the space.", "Our own script averages the atoms' charges, and gives any maximum of the density on a bond between two like atoms of a non-metal or metalloid to those atoms."], "caution": "Some of these results are doubtful; see the notes after them.", "structure": {"cell": {"a": 14.073, "c": 5.848}, "sites": [["Ba", "8h", 0.1132, 0.3592, 0], ["Ba", "8h", 0.3323, 0.5868, 0], ["Sr", "2a", 0, 0, 0], ["In", "8h", 0.1098, 0.7634, 0], ["N", "2b", 0, 0, 0.5]], "relaxed_in": "r²SCAN", "starting_structure": "a calculated one, made by putting other elements into a structure from the Materials Project or the Crystallography Open Database and relaxing it with the learned potential PET-OMat"}, "values": {"mean_charges_e": null}, "ground_state": {"method": "r²SCAN", "program": "our DFT code", "energy_above_hull_meV_per_atom": 24, "magnetic_order": "antiferromagnetic"}, "notes_on_the_results": {"notes": ["A run for this analysis departs from the ground state's: a moment differs by 0.25 μB. So one of the two isn't converged, or they are in different states. For that reason its figures, which follow, don't count as the crystal's values.", "Bader charges, in e, as each element's mean: Ba +1.01, Sr +1.34, In −1.89 and N −1.86.", "Where an element's atoms differ, their charges by site are: Ba1 +0.97 and Ba2 +1.05.", "The atoms' regions have mean volumes, in Å³, of: Ba 36.1, Sr 22.8, In 61.8 and N 21.0.", "The remaining notes are on the crystal's structure and ground state.", "Only some starts reach its moments, and DFT often gives such a metal moments that the real one lacks, so this one's may not be real."]}, "run_times": {"this_property": ["Our DFT code, r²SCAN single point with Bader charges, 2 runs (14 atoms, 160 k-points, spin-polarised): 4.2 to 4.5 min each on 16 vCPUs (AMD EPYC)."]}}